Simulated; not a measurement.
{"formula": "Tl2TiCl6", "space_group": "Fm-3m", "property": "refractive index and optical absorption", "method": {"name": "r²SCAN+rVV10 by independent particles, moved to HSE06's gap, without excitons, local fields, phonons or spin–orbit coupling", "program": "dft", "known_error": "In our tests on 54 crystals with direct gaps over 1.2 eV, it missed the refractive index measured below the gap by 3% on average, while Abbe numbers were about a quarter too high, and absorption near the edge was often only half the measured."}, "notes": ["If p, d or f levels of Tl form a band edge, spin–orbit coupling mixes them, which can brighten a weak or forbidden transition, though not one that parity forbids.", "The onsets share the error of HSE06's gap. We have no test on such crystals, and in our tests on other compounds of early transition metals HSE06 was usually wider than the measured gap, mostly an edge of absorption, by 0.4 to 1.0 eV.", "In our tests on five halides of Tl or Pb, HSE06's gap with the coupling was 0.4 to 1.0 eV narrower than the measured one.", "The remaining notes are on the crystal's structure and ground state.", "The gap of a halide in r²SCAN+rVV10 is typically 25 to 35% too narrow, by our tests."], "structure": {"cell": {"a": 9.709}, "sites": [["Tl", "8c", 0.25, 0.25, 0.25], ["Ti", "4a", 0, 0, 0], ["Cl", "24e", 0.2412, 0, 0]], "relaxed_in": "r²SCAN+rVV10", "starting_structure": "a calculated one, made by putting other elements into a structure from the Materials Project or the Crystallography Open Database and relaxing it with the learned potential PET-OMat"}, "values": {"refractive_index_at_long_wavelengths": 2.14, "electronic_permittivity": 4.58, "refractive_index_at_589_nm": 2.26, "abbe_number": 12, "onset_of_direct_absorption_at_1_per_μm_eV": 3.39, "onset_above_band_gap_eV": 0.39, "onset_of_direct_absorption_at_10_per_μm_eV": 3.6, "direct_absorption_at_589_nm_per_μm": 0, "efficiency_of_an_ideal_solar_cell_0.5_μm_thick_by_direct_absorption_percent": 1.7}, "ground_state": {"method": "r²SCAN+rVV10", "program": "dft", "energy_above_hull_meV_per_atom": 0, "magnetic_order": "none"}, "notes_on_the_results": {"notes": ["Every transition is moved up by 0.88 eV, which makes the least direct gap 3.23 eV, as in HSE06. The band gap in HSE06 is 3.00 eV, and without phonons nothing is absorbed between the two.", "The transition across r²SCAN+rVV10's least direct gap, at Γ, is forbidden or nearly so: its Kane energy 2|p|²/m is under 0.01 eV. The first transition at that point whose mean Kane energy is 1 eV or more lies 0.40 eV higher.", "Up to 10 eV, the mean ε₂, smoothed by 0.1 eV, has peaks of 7.1 at 3.9 eV, 4.6 at 6.0 eV, 6.6 at 6.7 eV and 7.7 at 7.6 eV.", "Sunlight (AM1.5G) offers 1.8 mA/cm² above the band gap of 3.00 eV, of which a film 500 nm thick on a mirror, with no reflection at its front, absorbs 0.7 by direct transitions. With only the radiative loss of a perfect absorber with that gap, a film's efficiency would be 1.7%."]}, "run_times": {"this_property": ["HSE06 single point (9 atoms, 4×4×4 k-mesh): 7 s on 16 vCPUs (AMD EPYC).", "r²SCAN+rVV10 single point with independent-particle optics (9 atoms, 4×4×4 k-mesh, 87 bands, k·p interpolation between the k-points): 20 s on 4 vCPUs (Intel Xeon).", "r²SCAN+rVV10 single point with independent-particle optics (9 atoms, 4×4×4 k-mesh, 1 k-point for the optics, 22 empty bands): 14 s on 4 vCPUs (Intel Xeon).", "Together these used 4.1 vCPU-minutes."]}}